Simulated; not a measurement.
{"formula": "C12H8CuN2O4", "space_group": "C2/c", "property": "relaxed structure and formation energy", "method": {"name": "r²SCAN+rVV10", "program": "dft", "known_error": "On molecular and organic crystals with hydrogen in our tests, none with a Hubbard U, it put 14 formation energies 0.1 eV per atom below their measured enthalpies, and made volumes 5% too small, on average. Its competing phases and elements may have used any of our builds. Put on one zero, their energies agreed within 0.13 meV per atom in nine of ten, but about one magnetic run in fifty ended in another state."}, "notes": ["The hull is built from a list of measured and predicted phases of these elements, in the same method. Most of those were relaxed by a learned potential and then loosely by DFT, which in a few left the potential's cell as it was.", "In our tests the cohesive energies of 22 transition metals missed by 0.4 eV per atom on average, and a compound carries its elements' errors in proportion.", "The formation energy leaves out zero-point energy, which matters with so much hydrogen.", "The cohesive energy is relative to free atoms, and not to free molecules.", "An organic compound can lie far above the hull and still keep, since its bonds change only over high barriers.", "The groups are judged by their atoms' distances, and leave out bonds to metals.", "A label such as N1 counts that element's sites, in the structure's order.", "The formation energy is relative to N₂ molecules, H₂ molecules, fcc Cu, graphite and O₂ molecules.", "Our list of phases has no other structure of this formula, so none was compared.", "r²SCAN binds monovalent Cu in oxides too weakly against divalent Cu and the metal, by about 0.1 eV for each Cu atom in our test against measurement. So it makes Cu₂O unstable against CuO and Cu, though the real one is stable.", "Without a U, the gap in r²SCAN+rVV10 of a compound with moments on an open d shell can be several times too narrow.", "r²SCAN+rVV10 can choose the wrong magnetic order, or give one to a crystal that really has none."], "structure": {"cell": {"a": 7.452, "b": 13.598, "c": 10.144, "beta": 91.86}, "sites": [["N", "4e", 0, 0.0745, 0.25], ["N", "4e", 0, 0.7943, 0.25], ["H", "4e", 0, 0.3529, 0.25], ["H", "4e", 0, 0.5113, 0.25], ["H", "8f", 0.1279, 0.211, 0.9323], ["H", "8f", 0.1318, 0.3956, 0.9419], ["H", "8f", 0.156, 0.2631, 0.4307], ["Cu", "4e", 0, 0.936, 0.25], ["C", "4e", 0, 0.2732, 0.25], ["C", "4e", 0, 0.5909, 0.25], ["C", "8f", 0.0712, 0.2557, 0.853], ["C", "8f", 0.0727, 0.3575, 0.8573], ["C", "8f", 0.0846, 0.1206, 0.3494], ["C", "8f", 0.087, 0.2225, 0.3527], ["C", "8f", 0.1701, 0.0495, 0.4474], ["O", "8f", 0.1586, 0.0413, 0.9114], ["O", "8f", 0.2412, 0.0793, 0.5513]], "relaxed_in": "r²SCAN+rVV10", "before_relaxation": {"source": "a measured one from the Crystallography Open Database", "space_group": "C2/c", "cell": {"a": 7.804, "b": 13.615, "c": 10.067, "beta": 91.69}, "sites": [["N", "4e", 0, 0.0746, 0.25], ["N", "4e", 0, 0.7926, 0.25], ["H", "4e", 0, 0.3426, 0.25], ["H", "4e", 0, 0.519, 0.25], ["H", "8f", 0.1286, 0.223, 0.9218], ["H", "8f", 0.129, 0.3931, 0.9281], ["H", "8f", 0.1458, 0.2564, 0.4211], ["Cu", "4e", 0, 0.9354, 0.25], ["C", "4e", 0, 0.2728, 0.25], ["C", "4e", 0, 0.5888, 0.25], ["C", "8f", 0.0748, 0.2583, 0.8507], ["C", "8f", 0.0765, 0.3594, 0.8549], ["C", "8f", 0.0839, 0.121, 0.3486], ["C", "8f", 0.0865, 0.2221, 0.3516], ["C", "8f", 0.1666, 0.0489, 0.4474], ["O", "8f", 0.1539, 0.0416, 0.9107], ["O", "8f", 0.2348, 0.0791, 0.551]]}}, "values": {"formation_energy_eV_per_atom": -0.275, "energy_above_hull_meV_per_atom": 231, "cohesive_energy_eV_per_atom": 5.32, "band_gap_eV": 1.79, "gap_is_direct": true, "least_direct_gap_eV": 1.79, "density_g_per_cm3": 1.99, "volume_Å3_per_atom": 9.51, "magnetic_order": "antiferromagnetic", "kind_of_order_is_decided_in_this_method": true, "net_moment_μB_per_formula_unit": 0.0, "covalent_groups_of_non_metals_per_formula_unit": {"C7H3NO4": 1, "C5H5N": 1}, "dimensions_of_bonding": 0, "is_polar": false, "nearest_neighbours_Å": {"H–C": 1.08, "C–O": 1.23, "N–C": 1.33, "N–Cu": 1.88}, "neighbours": {"N1 and N2": "2 C at 1.33 to 1.34 Å (119 to 124° apart) and 1 Cu at 1.88 to 1.93 Å", "H1, H2, H3, H4 and H5": "1 C at 1.08 Å", "Cu": "2 N at 1.88 and 1.93 Å and 2 O at 2.01 Å [CuN₂O₂ square, angles 81 to 99°]", "C1, C2, C4 and C6": "1 H at 1.08 Å and 2 C at 1.38 to 1.39 Å (C–C–C 118 to 121°)", "C3": "1 H at 1.08 Å, 1 N at 1.34 Å and 1 C at 1.38 Å (N–C–C 122°)", "C5": "1 N at 1.33 Å and 2 C at 1.39 and 1.51 Å", "C7": "2 O at 1.23 and 1.29 Å (125° apart) and 1 C at 1.51 Å", "O1": "1 C at 1.29 Å and 1 Cu at 2.01 Å (C–O–Cu 114°)", "O2": "1 C at 1.23 Å"}, "lowest_mixture_of_other_formulas": [{"formula": "C", "share_of_atoms": 0.389}, {"formula": "NH4HCO3", "space_group": "Pccn", "share_of_atoms": 0.37, "formation_energy_eV_per_atom": -0.965, "structure_is_from": "the Materials Project"}, {"formula": "NH4CH2O2N", "space_group": "Ibam", "share_of_atoms": 0.204, "formation_energy_eV_per_atom": -0.731, "structure_is_from": "the Materials Project"}, {"formula": "Cu", "share_of_atoms": 0.037}], "energy_above_that_mixture_meV_per_atom": 231}, "measured": ["Measured at 100 K: a = 7.804 Å, b = 13.615 Å, c = 10.067 Å and β = 91.69° (Trivedi et al., Acta Crystallographica E, 2009; COD 2221116). The relaxed volume is 3.9% smaller. In the measured cell, the relaxed fractional coordinates put every atom but H within 0.06 Å of its measured place, and every H within 0.20 Å. A measured place of H is often rough, above all where it was found with X-rays, which hardly see H and put it too near the atom that it is bonded to."], "notes_on_the_results": {"notes": ["DFT reaches this structure both by itself and after a learned potential has taken the relaxation's first steps. No distortion of lower symmetry was looked for, except any that an order of spins or orbitals brings, so the crystal may be unstable against one.", "The lowest orders that were compared lie within 1 meV per magnetic atom of each other, so in this method the crystal would order only below about 10 K, if at all, unless other pairs of spins couple more strongly.", "The strongest bonds, judged by their lengths, form separate CuC₁₂O₄N₂H₈ groups, and the shortest contact between those is H–H at 1.99 Å. Between atoms other than H it is Cu–O at 2.75 Å.", "The band gap is direct, at the zone-boundary point k = (0.5, 0.5, −0.5). The valence bands are as high at the zone-boundary point k = (0.5, 0.5, 0), to within 0.01 eV. The conduction bands are as low at the zone-boundary point k = (0, 1, 0.5), to within 0.01 eV. Here k is in the reciprocal axes of the conventional cell."]}, "run_times": {"relaxation_and_ground_state": ["The learned potential PET-MAD, first guess at the structure, which DFT may not use (54 atoms): 33 s on 4 vCPUs (AMD EPYC).", "r²SCAN+rVV10 single point, 15 runs: from 9 s (54 atoms, 18 k-points, light settings) to 22 s (108 atoms, 12 k-points, spin-polarised, light settings) on 16 vCPUs, summing to 3.5 min.", "r²SCAN+rVV10 relaxation, 5 runs (54 atoms, spin-polarised): from 17 s (3×3×3 k-mesh, 2 steps) to 57 s (81 k-points, 2 steps) on 16 vCPUs (AMD EPYC), summing to 3.0 min.", "r²SCAN+rVV10 single point with band energies, 2 runs (54 atoms, 81 k-points, spin-polarised): 74 s (bands at 47 k-points) and 78 s (bands at 52 k-points) on 16 vCPUs (AMD EPYC).", "Together these used 2.4 vCPU-hours."]}}